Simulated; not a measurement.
{"property": "XPS core-level shifts at a defect", "host": "zinc-blende InP", "formula": "InP", "space_group": "F-43m", "defect": "Si on a site of In", "symbol": "Si_In(+1)", "charge": 1, "series": ["Core-level shifts of the host's atoms around a guest on a site of In in zinc-blende InP"], "method": "Every value is calculated by DFT, and not measured, in the plane-wave PAW program VASP 6.6.1. The cell has 216 sites, on a lattice from r²SCAN in our DFT code, with one mean-value k-point, a cutoff of 320 eV and the PAW files In, P_GW and Si_GW. The In that gets a hole has In_d instead, whose d shell is in the valence, both with the hole and without, but not in the relaxation or the table of atoms. The start is the lowest state of this charge in an earlier search of many sites, shapes and spins, in r²SCAN and HSE06. Its relaxation is in the meta-GGA r²SCAN, as a closed shell. That state's bonds, charges and core levels are used to choose at most three atoms, within 5.5 Å of the defect. On that structure, r²SCAN, the screened hybrid HSE06 and the GGA PBEsol give each one's binding energy as the difference of two total energies (ΔSCF), without and with a whole core hole. Its electron leaves the cell, the valence electrons relax, and the atoms and the other core electrons are held. The hole has no spin, and there is no spin–orbit coupling. Such an energy holds a constant of the PAW file, so only its shift is given, from a reference in the same supercell. Our own code aligns each cell with the perfect one by its far atoms' core levels, and takes out the potential of a charged defect's images, as Kumagai and Oba's point charges (Phys. Rev. B 89, 195205) in the crystal's calculated static permittivity. Bader charges are from critic2, with the smooth valence density summed in the whole density's basins, so they can differ from all-electron ones. The warm-ups start from neutral atoms' density, which in a charged cell draws a harmless warning from VASP's mixer (BRMIX).", "definitions": "A positive shift is to a higher binding energy. It's that between two peaks of one sample, with one Fermi level, in the limit of few defects. A defect that moves the Fermi level also moves all the peaks together, which isn't counted. A charged defect's own potential is counted, with no screening by free carriers or by a nearby defect of the other sign. The initial-state part is from the Kohn–Sham core level in the ground state, and the screening part is the rest, which is negative where the electrons screen the hole better than at the reference. The final state is the one that an SCF with a closed shell reached, and there are no satellites, widths or intensities. Few atoms lie beside a dilute defect, so a shift doesn't show that its peak could be seen. A small v is a vacancy.", "lab_check": "This method missed its lab check, whose mark was a mean miss of 25%. On 36 shifts of a host's atom with one or two known bonds changed, r²SCAN's mean miss was 0.63 eV, or 56% of the measured shifts' mean size (59% in HSE06 and 52% in PBEsol). Of the 34 that were measured at 0.3 eV or more, it gave 33 the right sign and 1 almost no shift, but it gave the smaller shift of Si–H in silicon the wrong sign. All are lines of O, C, Si, Ge or As, so no metal's line was checked, and none was measured at a lone defect in a bulk crystal. They are of the same bond at a surface, at an interface or in a film, where its strain, screening and charge differ. Our shift was too large in 13 of the 14 where our defect was charged (mostly O–H), and too small in 15 of the 22 where it was neutral. On 6 shifts between two forms of a guest, mostly in heavily doped or implanted samples, r²SCAN's mean miss was 2.55 eV (89%), with every sign right. Most of that miss is from two shifts in SiO₂ between forms of opposite charge, which it made about 2.5 times too large.", "known_error": "In our tests in r²SCAN, a cell about twice as large moved 35 shifts at 16 charged defects by a mean 0.02 eV (1.5% of their mean size) and at most 0.08, and 12 shifts at 6 neutral ones by a mean 0.04 eV (6%) and at most 0.15, at a deep defect in silicon. A cutoff of 600 eV with harder PAW files for the light elements moved 20 shifts by a mean 0.01 eV (0.7%). Like atoms' core levels in the perfect cells differ by up to 0.04 eV, and mostly by under 0.01, so a shift of under 0.1 eV means little. Searching 61 defects again, with three times the random moves, found a lower state at 7 of their 183 stable charges (4%).", "notes": ["Si's own line isn't given, as this defect is the reference for Si's other forms in this crystal.", "With one k-point, atoms that should be alike beside a deep defect in silicon can differ in their places and shifts, and the most shifted of them is the one given. This host's narrow gap probably gives it the same error.", "In our tests on a few gas molecules, the frozen core of this PAW file for P made P 2p shifts about 8% larger than all-electron ΔSCF's in PySCF."], "lines": [{"line": "P 2p", "atom": "P2", "which": "the P whose bonds the defect changes most, or one of several such, which is on or near a site of its own, 2.3 Å from the nearest part of the defect", "neighbours_in_r²SCAN": "1 Si at 2.30 Å and 3 In at 2.62 to 2.63 Å", "Bader_charge_in_r²SCAN_e": -1.04, "against": "the line of P in the perfect crystal", "shift_eV": {"r²SCAN": 0.68, "HSE06": 0.68, "PBEsol": 0.62}, "agreement_between_methods": "The three methods agree on the sign. They span 0.06 eV, or 9% of their mean size.", "parts_in_r²SCAN_eV": {"initial_state": 0.65, "screening": 0.03}, "alignment_and_images_included_in_r²SCAN_eV": 0.16, "reference_sites_in_r²SCAN": [{"neighbours": "4 In at 2.56 Å", "Bader_charge_e": -0.82}]}, {"line": "In 3d", "atom": "In13", "which": "of the In at and around the defect, the one with the largest initial-state shift, which is on or near a site of its own, 4.1 Å from the nearest part of the defect", "neighbours_in_r²SCAN": "4 P at 2.55 to 2.63 Å", "Bader_charge_in_r²SCAN_e": 0.83, "against": "the line of In in the perfect crystal", "shift_eV": {"r²SCAN": 0.3, "HSE06": 0.31, "PBEsol": 0.28}, "agreement_between_methods": "The three methods agree on the sign. They span 0.03 eV, or 10% of their mean size.", "parts_in_r²SCAN_eV": {"initial_state": 0.3, "screening": 0.0}, "alignment_and_images_included_in_r²SCAN_eV": 0.15, "reference_sites_in_r²SCAN": [{"neighbours": "4 P at 2.56 Å", "Bader_charge_e": 0.82}]}], "structure_in_r²SCAN": {"shape": "One Si lies on a 4-fold site of In, with 4 P at 2.30 Å.", "largest_force_eV_per_Å": 0.03, "triplet_above_the_closed_shell_at_this_structure_and_k_point_eV": 1.67, "nearest_and_most_shifted_atoms": {"columns": "atom, x, y and z (Å from the defect's middle), Bader charge (e), and initial-state shift (eV; In 3d and P 2p) from its own site in the perfect crystal, or for one of the defect's own atoms from its reference. The initial-state shifts of In are rough here, with the d shell frozen, which has moved them by up to 0.6 eV, or more than their size", "rows": ["Si1 0.000 0.000 0.000 +1.84 –", "P2 -1.325 1.325 -1.326 -1.04 +0.65", "P3 1.325 -1.325 -1.327 -1.03 +0.66", "P4 1.326 1.327 1.325 -1.03 +0.66", "P5 -1.327 -1.325 1.325 -1.03 +0.66", "In6 0.029 -2.915 2.912 +0.83 +0.35", "In7 2.915 -0.028 2.912 +0.82 +0.35", "In8 -0.031 2.917 2.914 +0.83 +0.35", "In9 -2.916 0.032 2.914 +0.83 +0.35", "In10 2.915 -2.915 0.026 +0.83 +0.35", "In11 -2.916 -2.915 -0.033 +0.83 +0.35", "In12 -2.915 2.916 0.028 +0.82 +0.35", "In13 2.915 2.916 -0.033 +0.83 +0.35", "In14 -0.031 -2.915 -2.916 +0.83 +0.35", "In15 2.916 0.031 -2.916 +0.83 +0.35", "In16 -2.915 -0.029 -2.917 +0.82 +0.35"]}, "primitive_cell_Å": ["2.9534 -2.9534 0.0000", "-2.9534 0.0000 -2.9533", "2.9534 2.9534 0.0000"], "supercell_matrix": [[-3, -6, -3], [-3, 0, 3], [-3, 0, -3]], "nearest_image_Å": 17.7}, "run_times": ["r²SCAN relaxation in VASP, with core levels and a triplet's single point (216 atoms): 985 s on 16 vCPUs (AMD EPYC).", "r²SCAN relaxation of the perfect cell in VASP, with core levels (216 atoms): 286 s on 16 vCPUs (Intel Xeon).", "r²SCAN single point in VASP, and its Bader charges in critic2, 2 runs (216 atoms): 423 to 446 s each on 16 vCPUs (AMD EPYC).", "r²SCAN single points without a core hole and with each, in VASP, from a semilocal warm-up, 4 runs (216 atoms): 723 to 1,392 s each on 16 vCPUs (AMD EPYC).", "HSE06 single point without a core hole, in VASP, from a semilocal warm-up, 4 runs (216 atoms): 1,470 to 2,700 s each on 16 vCPUs (AMD EPYC, Intel Xeon).", "HSE06 single point with a core hole, in VASP, from a semilocal warm-up, 4 runs (216 atoms): 1,498 to 2,738 s each on 16 vCPUs (AMD EPYC).", "PBEsol single points without a core hole and with each, in VASP, from a semilocal warm-up, 4 runs (216 atoms): 291 to 674 s each on 16 vCPUs (AMD EPYC).", "PBEsol single point without a core hole, in VASP, from a semilocal warm-up (216 atoms): 126 s on 16 vCPUs (Intel Xeon)."]}